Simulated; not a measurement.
{"formula": "AgScSnS3", "space_group": "Pnma", "property": "relaxed structure and formation energy", "method": {"name": "r²SCAN", "program": "dft", "known_error": "On compounds other than oxides and halides in our tests, it missed measured formation enthalpies by 0.06 eV per atom and volumes by 1.6% on average. Its competing phases and elements may have used any of our builds. Put on one zero, their energies agreed within 0.13 meV per atom in nine of ten, but about one magnetic run in fifty ended in another state."}, "notes": ["The values with spin–orbit coupling rest on a further run, with no atom moved. All the others leave it out.", "The hull is built from a list of measured and predicted phases of these elements, in the same method. Most of those were relaxed by a learned potential and then loosely by DFT, which in a few left the potential's cell as it was.", "In our tests the cohesive energies of 22 transition metals missed by 0.4 eV per atom on average, and a compound carries its elements' errors in proportion.", "A label such as S1 counts that element's sites, in the structure's order.", "The formation energy is relative to fcc Ag, hcp Sc (ferromagnetic in r²SCAN, unlike the real metal; the moments lower that metal by about 40 meV per Sc atom), grey Sn and orthorhombic S₈.", "Our list of phases has no other structure of this formula, so none was compared.", "r²SCAN puts Cu's and Ag's filled d levels too high, so such a compound's gap is typically 0.6 to 1.1 eV too narrow, and can close."], "values": {"formation_energy_eV_per_atom": -1.052, "energy_above_hull_meV_per_atom": 71, "cohesive_energy_eV_per_atom": 4.22, "band_gap_eV": 1.56, "gap_is_direct": true, "least_direct_gap_eV": 1.56, "density_g_per_cm3": 4.51, "volume_Å3_per_atom": 22.54, "magnetic_order": "none", "formation_energy_with_spin_orbit_eV_per_atom": -1.047, "band_gap_with_spin_orbit_eV": 1.55, "least_direct_gap_with_spin_orbit_eV": 1.55, "dimensions_of_bonding": 3, "is_polar": false, "nearest_neighbours_Å": {"Ag–S": 2.47, "Sc–S": 2.55, "Sn–S": 2.6}, "neighbours": {"Ag": "4 S (1 at 2.47, 1 at 2.59 and 2 at 2.80 Å) and 2 Ag at 2.82 Å [AgS₄, with angles of 87, 95, 117 and 135°]", "Sc": "6 S (1 at 2.55, 4 at 2.61 and 1 at 2.71 Å) [ScS₆ octahedron, angles 85 to 95°]", "Sn": "5 S (1 at 2.60, 2 at 2.77 and 2 at 3.04 Å)", "S1": "3 Ag (1 at 2.59 and 2 at 2.80 Å), 1 Sc at 2.71 Å and 2 Sn at 2.77 Å", "S2": "1 Ag at 2.47 Å, 1 Sn at 2.60 Å and 2 Sc at 2.61 Å", "S3": "3 Sc (1 at 2.55 and 2 at 2.61 Å) and 2 Sn at 3.04 Å"}, "shortest_distances_of_other_pairs_Å": {"Ag–Sn": 3.4, "Ag–Sc": 3.59, "Sc–Sc": 3.71, "Sn–Sn": 3.84, "Sc–Sn": 4.0}, "lowest_mixture_of_other_formulas": [{"formula": "AgScSnS4", "space_group": "Imma", "share_of_atoms": 0.389, "formation_energy_eV_per_atom": -1.039, "structure_is_from": "Alexandria"}, {"formula": "Sc2S3", "space_group": "Fddd", "share_of_atoms": 0.278, "formation_energy_eV_per_atom": -2.197, "structure_is_from": "the Materials Project"}, {"formula": "SnS", "space_group": "Pnma", "share_of_atoms": 0.222, "formation_energy_eV_per_atom": -0.488, "structure_is_from": "the Materials Project"}, {"formula": "Ag", "share_of_atoms": 0.111}], "energy_above_that_mixture_meV_per_atom": 71}, "structure": {"cell": {"a": 12.917, "b": 3.841, "c": 10.905}, "sites": [["Ag", "4c", 0.0428, 0.25, 0.08], ["Sc", "4c", 0.4908, 0.25, 0.855], ["Sn", "4c", 0.267, 0.25, 0.4561], ["S", "4c", 0.1042, 0.25, 0.8541], ["S", "4c", 0.1307, 0.25, 0.2806], ["S", "4c", 0.3938, 0.25, 0.0589]], "relaxed_in": "r²SCAN", "before_relaxation": {"source": "a calculated one from the Open Quantum Materials Database", "space_group": "Pnma", "cell": {"a": 12.946, "b": 3.867, "c": 10.763}, "sites": [["Ag", "4c", 0.0335, 0.25, 0.0871], ["Sc", "4c", 0.4879, 0.25, 0.8507], ["Sn", "4c", 0.2646, 0.25, 0.4706], ["S", "4c", 0.107, 0.25, 0.8573], ["S", "4c", 0.1345, 0.25, 0.2819], ["S", "4c", 0.3948, 0.25, 0.0615]]}}, "notes_on_the_results": {"notes": ["DFT reaches this structure both by itself and after a learned potential has taken the relaxation's first steps. No distortion of lower symmetry was looked for, except any that an order of spins or orbitals brings, so the crystal may be unstable against one.", "Through its 4 S, Ag shares edges with 2 Ag, 2 Sc and 1 Sn, and corners with 2 Ag (Ag–S–Ag 87°), 1 Sc and 5 Sn. Through its 6 S, Sc shares edges with 2 Ag, 4 Sc and 3 Sn, and corners with 1 Ag and 4 Sn. Through its 5 S, Sn shares edges with 1 Ag, 3 Sc and 2 Sn, and corners with 5 Ag and 4 Sc.", "No moments survive from a start with parallel spins.", "The band gap is direct, at Γ."]}, "run_times": {"relaxation_and_ground_state": ["The learned potential PET-MAD, first guess at the structure, which DFT may not use (24 atoms): 10 s on 4 vCPUs (AMD EPYC).", "r²SCAN single point, 3 runs (24 atoms): from 20 s (12 k-points) to 46 s (20 k-points, spin-polarised) on 4 vCPUs (Intel Xeon), summing to 1.9 min.", "r²SCAN single point (24 atoms, 84 k-points): 16 s on 16 vCPUs (Intel Xeon).", "r²SCAN relaxation (24 atoms, 20 k-points, 8 steps): 25 s on 16 vCPUs (Intel Xeon).", "r²SCAN relaxation (24 atoms, 12 k-points, 7 steps): 34 s on 4 vCPUs (Intel Xeon).", "r²SCAN single point with band energies, 2 runs (24 atoms, 20 k-points): 12 s (bands at 42 k-points) and 14 s (bands at 21 k-points) on 16 vCPUs.", "r²SCAN+SOC single point with band energies (24 atoms, 12 k-points, bands at 12 k-points): 37 s on 16 vCPUs (Intel Xeon).", "Together these used 38 vCPU-minutes."]}}